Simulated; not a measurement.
{"formula": "Bi2OSe2", "space_group": "Cmc2_1", "property": "Pockels effect", "method": {"name": "r²SCAN perturbation theory for χ⁽²⁾, the Raman tensors and the Born charges, and r²SCAN+rVV10 finite displacements for the vibrations at Γ, in a clamped cell at 0 K and at low optical frequency", "program": "The DFT code, with our own scripts for combining those by Veithen, Gonze and Ghosez's formula", "known_error": "In our tests on three crystals whose gaps in r²SCAN are under 1.5 eV, CdSe's r was 0.9 times the measured one, GaAs's 1.4 times, and CuCl's had the wrong sign."}, "notes": ["r is in Voigt's notation, with x, y and z along a, b and c. Symmetry gives the entries that aren't listed, and all change sign in the inverted crystal.", "Each largest value is over all polarisations of the light and directions of the field. The field's sense, which isn't given, is the one that makes r positive, and its parts' signs follow that.", "A field E changes the refractive index n by −n³rE/2.", "If spin–orbit coupling, which this response leaves out, makes the real gap narrower than r²SCAN's is without it, the electrons' response is probably larger.", "Where a cation has a lone pair, as Pb, Bi and Sn can, r²SCAN can greatly overstate the polar distortion, as it did in PbTiO₃ and Sn₂P₂S₆.", "The tests that give the known error had no compound of Bi.", "The remaining notes are on the crystal's structure and ground state.", "Without spin–orbit coupling, the gap in r²SCAN+rVV10 of a compound of Pb, Bi or Po can be far wider than the real one, as it is in PbTe and Bi₂Te₃.", "With spin–orbit coupling a gap in r²SCAN+rVV10 is usually too narrow, so it needn't be nearer the real one than the gap without."], "caution": "The crystal's structure or ground state is in some doubt; see the notes after the results.", "structure": {"cell": {"a": 3.993, "b": 15.716, "c": 7.801}, "sites": [["Bi", "4a", 0, 0.0568, 0], ["Bi", "4a", 0, 0.3316, 0.1551], ["O", "4a", 0, 0.1012, 0.7345], ["Se", "4a", 0, 0.2946, 0.5158], ["Se", "4a", 0, 0.4493, 0.8673]], "relaxed_in": "r²SCAN+rVV10", "starting_structure": "a calculated one from the Alexandria database"}, "values": {"largest_r_pm_per_V": 11.3, "largest_n3r_pm_per_V": 414, "largest_n3r_over_the_permittivity_along_the_field_pm_per_V": 13.1, "of_the_largest_r": {"light_polarised": "along c", "field": "along c", "electrons_part_pm_per_V": 4.24, "ions_part_pm_per_V": 7.03, "clamped_permittivity_along_the_field": 29.8, "vibrations_that_give_most": [{"frequency_cm-1": 82, "part_pm_per_V": 3.81, "kinetic_energy": "83% on Bi and 14% on Se"}, {"frequency_cm-1": 124, "part_pm_per_V": 1.45, "kinetic_energy": "68% on Se and 28% on Bi"}, {"frequency_cm-1": 161, "part_pm_per_V": 0.83, "kinetic_energy": "79% on Se and 20% on Bi"}]}, "of_the_largest_n3r": {"light_polarised": "at θ = 35° from z and φ = 0° from x", "field": "at θ = 44° from z and φ = 180° from x", "refractive_index": 3.397, "r_pm_per_V": 10.6, "electrons_part_pm_per_V": 2.48, "ions_part_pm_per_V": 8.07, "vibrations_that_give_most": [{"frequency_cm-1": 52, "part_pm_per_V": 3.52, "kinetic_energy": "85% on Bi and 14% on Se"}, {"frequency_cm-1": 82, "part_pm_per_V": 2.01, "kinetic_energy": "83% on Bi and 14% on Se"}]}, "r_pm_per_V": {"r33": -11.3, "r51": 7.76, "r23": 4.11, "r42": 4.08, "r13": -0.27}, "electrons_parts_pm_per_V": {"r33": -4.24, "r51": 0.93, "r23": 0.59, "r42": 0.67, "r13": 0.71}, "ions_parts_pm_per_V": {"r33": -7.03, "r51": 6.83, "r23": 3.52, "r42": 3.41, "r13": -0.97}, "refractive_indices_for_light_polarised": {"along a": 3.736, "along b": 3.479, "along c": 3.261}}, "ground_state": {"method": "r²SCAN+rVV10", "program": "dft", "energy_above_hull_meV_per_atom": 70, "magnetic_order": "none"}, "notes_on_the_results": {"notes": ["The electrons' response keeps r²SCAN's own gap, which is about 1.4 eV on its k-mesh, though a mesh can miss the band edges. The cell is clamped, as above its acoustic resonances, so the part that a piezoelectric strain adds is left out.", "The ratio of n³r to the clamped permittivity along the field is largest for about the same light and field as r.", "The remaining notes are on the crystal's structure and ground state.", "Another structure of this formula, one from the Materials Project in space group P4/nmm, lies 37 meV per atom below the crystal."]}, "run_times": {"this_property": ["r²SCAN DFPT Raman tensors and χ⁽²⁾ with their ground state (10 atoms, 108 k-points, 1,008-point k-mesh for the density and further k-points of its own for the field's response): 4.9 min on 16 vCPUs (AMD EPYC).", "r²SCAN+rVV10 finite-difference Γ-point phonons with their ground state (10 atoms, 120 k-points): 2.1 min on 16 vCPUs (AMD EPYC).", "r²SCAN DFPT permittivity and Born charges with their ground state (10 atoms, 120 k-points, 300-point k-mesh for the density and further k-points of its own for the field's response): 99 s on 16 vCPUs (AMD EPYC).", "Together these used 2.3 vCPU-hours."]}}